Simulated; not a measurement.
{"series": "Core levels after a step on hydroxylated monoclinic HfO₂(-111), with 2.3 terminal OH and 2.3 bridging OH per nm²: first a precursor of Zr binds at O–H and loses NMe₂ as HNMe₂; and in this step the grafted group loses NMe₂ as HNMe₂ to another O–H", "what_changes": "the rest of the precursor", "about": "These values are gathered from the members' own records, and the series may have further members that aren't given here. A pair of members is compared in the methods that have both. The methods disagree on it if two put it in opposite orders, each by more than any stated margin, and it's otherwise too close to tell if one is within that margin. Signs are counted likewise. A percentage is null where the mean size is within the margin. Agreement between methods doesn't show that they're right.", "quantities": [{"quantity": "Zr 3d5/2 binding energy from the clean face's vacuum level, in eV", "methods_and_checks": ["Plane-wave PAW DFT in VASP 6.6.1, as the difference of total energies with and without a core hole, corrected on a surface for the hole's periodic images. Each functional takes the same structure, which r²SCAN+rVV10 in our DFT code relaxed, mostly from a learned potential's proposal. Each element's binding energies are tied to one measured line, so the functionals' agreement on their size shows little, and it's their changes between members that test them. The runs have a frozen core, and on our test molecules r²SCAN's 2p shifts of Al, Si, P and S were on average 6 to 7% larger than all-electron PySCF's, by up to 0.6 eV, and some metals' were off by as large a share or more. A small shift whose initial- and final-state parts nearly cancel can be off by a larger one. A member with unlike atoms of an element gives the sort that its note names. Unless the quantity names an element, that atom can be of another element from one member to the next, as the one that binds comes first. Outside metals each face has its own zero, its vacuum level, so a change of binding energy between faces includes that of their potentials, and spectra wouldn't show it as it stands. Members can differ in their site and coverage, and their own records have the known errors."], "members": [{"member": "Zr(NMe₂)₄", "note": "3d5/2 of Zr in C4H12N2Zr, bonded to 2 N, and to 4 O of the surface; its own record has a doubt; its sort is unchecked against measurements", "r²SCAN": 185.55, "HSE06": 185.54, "PBEsol": 185.27}, {"member": "ZrCp(NMe₂)₃", "note": "3d5/2 of Zr in C7H11NZr, bonded to N and 5 C, and to 4 O of the surface; its sort is unchecked against measurements", "r²SCAN": 185.94, "HSE06": 185.88, "PBEsol": 185.66}], "agreement": {"margin": 0.1, "all methods": {"on_each_member's_sign": {"agree": 2, "disagree": 0}, "on_each_pair's_order": {"agree": 1, "disagree": 0}}, "HSE06 against r²SCAN": {"on_each_member's_sign": {"agree": 2, "disagree": 0}, "on_each_pair's_order": {"agree": 1, "disagree": 0}, "mean_difference": -0.035, "mean_absolute_difference_as_percent_of_the_mean_size": 0.0, "mean_absolute_difference_in_changes_between_members_as_percent_of_their_mean_size": 12.8}, "PBEsol against r²SCAN": {"on_each_member's_sign": {"agree": 2, "disagree": 0}, "on_each_pair's_order": {"agree": 1, "disagree": 0}, "mean_difference": -0.28, "mean_absolute_difference_as_percent_of_the_mean_size": 0.2, "mean_absolute_difference_in_changes_between_members_as_percent_of_their_mean_size": 0.0}}}, {"quantity": "N 1s binding energy from the clean face's vacuum level, in eV", "methods_and_checks": ["Plane-wave PAW DFT in VASP 6.6.1, as the difference of total energies with and without a core hole, corrected on a surface for the hole's periodic images. Each functional takes the same structure, which r²SCAN+rVV10 in our DFT code relaxed, mostly from a learned potential's proposal. Each element's binding energies are tied to one measured line, so the functionals' agreement on their size shows little, and it's their changes between members that test them. The runs have a frozen core, and on our test molecules r²SCAN's 2p shifts of Al, Si, P and S were on average 6 to 7% larger than all-electron PySCF's, by up to 0.6 eV, and some metals' were off by as large a share or more. A small shift whose initial- and final-state parts nearly cancel can be off by a larger one. A member with unlike atoms of an element gives the sort that its note names. Unless the quantity names an element, that atom can be of another element from one member to the next, as the one that binds comes first. Outside metals each face has its own zero, its vacuum level, so a change of binding energy between faces includes that of their potentials, and spectra wouldn't show it as it stands. Members can differ in their site and coverage, and their own records have the known errors."], "members": [{"member": "Zr(NMe₂)₄", "note": "1s of N in C4H12N2Zr, bonded to 2 C and Zr, and to Hf of the surface; its own record has a doubt; its sort is unchecked against measurements", "r²SCAN": 402.98, "HSE06": 403.08, "PBEsol": 403.15}, {"member": "ZrCp(NMe₂)₃", "note": "1s of N in C7H11NZr, bonded to 2 C and Zr, and to Hf of the surface; its sort is unchecked against measurements", "r²SCAN": 403.01, "HSE06": 403.1, "PBEsol": 403.18}], "agreement": {"margin": 0.1, "all methods": {"on_each_member's_sign": {"agree": 2, "disagree": 0}, "on_each_pair's_order": {"agree": 0, "disagree": 0, "too_close_to_tell": 1}}, "HSE06 against r²SCAN": {"on_each_member's_sign": {"agree": 2, "disagree": 0}, "on_each_pair's_order": {"agree": 0, "disagree": 0, "too_close_to_tell": 1}, "mean_difference": 0.095, "mean_absolute_difference_as_percent_of_the_mean_size": 0.0, "mean_absolute_difference_in_changes_between_members_as_percent_of_their_mean_size": null}, "PBEsol against r²SCAN": {"on_each_member's_sign": {"agree": 2, "disagree": 0}, "on_each_pair's_order": {"agree": 0, "disagree": 0, "too_close_to_tell": 1}, "mean_difference": 0.17, "mean_absolute_difference_as_percent_of_the_mean_size": 0.0, "mean_absolute_difference_in_changes_between_members_as_percent_of_their_mean_size": null}}}, {"quantity": "C 1s binding energy from the clean face's vacuum level, in eV", "methods_and_checks": ["Plane-wave PAW DFT in VASP 6.6.1, as the difference of total energies with and without a core hole, corrected on a surface for the hole's periodic images. Each functional takes the same structure, which r²SCAN+rVV10 in our DFT code relaxed, mostly from a learned potential's proposal. Each element's binding energies are tied to one measured line, so the functionals' agreement on their size shows little, and it's their changes between members that test them. The runs have a frozen core, and on our test molecules r²SCAN's 2p shifts of Al, Si, P and S were on average 6 to 7% larger than all-electron PySCF's, by up to 0.6 eV, and some metals' were off by as large a share or more. A small shift whose initial- and final-state parts nearly cancel can be off by a larger one. A member with unlike atoms of an element gives the sort that its note names. Unless the quantity names an element, that atom can be of another element from one member to the next, as the one that binds comes first. Outside metals each face has its own zero, its vacuum level, so a change of binding energy between faces includes that of their potentials, and spectra wouldn't show it as it stands. Members can differ in their site and coverage, and their own records have the known errors."], "members": [{"member": "Zr(NMe₂)₄", "note": "1s of C in C4H12N2Zr, bonded to 3 H and N; its own record has a doubt; its sort is unchecked against measurements", "r²SCAN": 290.49, "HSE06": 290.52, "PBEsol": 290.45}, {"member": "ZrCp(NMe₂)₃", "note": "1s of C in C7H11NZr, bonded to 3 H and N; its sort is unchecked against measurements", "r²SCAN": 290.34, "HSE06": 290.38, "PBEsol": 290.29}], "agreement": {"margin": 0.1, "all methods": {"on_each_member's_sign": {"agree": 2, "disagree": 0}, "on_each_pair's_order": {"agree": 1, "disagree": 0}}, "HSE06 against r²SCAN": {"on_each_member's_sign": {"agree": 2, "disagree": 0}, "on_each_pair's_order": {"agree": 1, "disagree": 0}, "mean_difference": 0.035, "mean_absolute_difference_as_percent_of_the_mean_size": 0.0, "mean_absolute_difference_in_changes_between_members_as_percent_of_their_mean_size": 6.7}, "PBEsol against r²SCAN": {"on_each_member's_sign": {"agree": 2, "disagree": 0}, "on_each_pair's_order": {"agree": 1, "disagree": 0}, "mean_difference": -0.045, "mean_absolute_difference_as_percent_of_the_mean_size": 0.0, "mean_absolute_difference_in_changes_between_members_as_percent_of_their_mean_size": 6.7}}}, {"quantity": "shift from the substrate's own line, of a surface atom that the species has changed, in eV", "methods_and_checks": ["Plane-wave PAW DFT in VASP 6.6.1, as the difference of total energies with and without a core hole, corrected on a surface for the hole's periodic images. Each functional takes the same structure, which r²SCAN+rVV10 in our DFT code relaxed, mostly from a learned potential's proposal. Each element's binding energies are tied to one measured line, so the functionals' agreement on their size shows little, and it's their changes between members that test them. The runs have a frozen core, and on our test molecules r²SCAN's 2p shifts of Al, Si, P and S were on average 6 to 7% larger than all-electron PySCF's, by up to 0.6 eV, and some metals' were off by as large a share or more. A small shift whose initial- and final-state parts nearly cancel can be off by a larger one. A member with unlike atoms of an element gives the sort that its note names. Unless the quantity names an element, that atom can be of another element from one member to the next, as the one that binds comes first. Outside metals each face has its own zero, its vacuum level, so a change of binding energy between faces includes that of their potentials, and spectra wouldn't show it as it stands. Members can differ in their site and coverage, and their own records have the known errors."], "members": [{"member": "Zr(NMe₂)₄", "note": "1s of surface O bonded to Hf, and to Zr of the species; its own record has a doubt; its sort is unchecked against measurements", "r²SCAN": -1.17, "HSE06": -1.2, "PBEsol": -1.14}, {"member": "ZrCp(NMe₂)₃", "note": "1s of surface O bonded to Hf, and to Zr of the species; its sort is unchecked against measurements", "r²SCAN": -1.26, "HSE06": -1.31, "PBEsol": -1.22}], "agreement": {"margin": 0.1, "all methods": {"on_each_member's_sign": {"agree": 2, "disagree": 0}, "on_each_pair's_order": {"agree": 0, "disagree": 0, "too_close_to_tell": 1}}, "HSE06 against r²SCAN": {"on_each_member's_sign": {"agree": 2, "disagree": 0}, "on_each_pair's_order": {"agree": 0, "disagree": 0, "too_close_to_tell": 1}, "mean_difference": -0.04, "mean_absolute_difference_as_percent_of_the_mean_size": 3.3, "mean_absolute_difference_in_changes_between_members_as_percent_of_their_mean_size": null}, "PBEsol against r²SCAN": {"on_each_member's_sign": {"agree": 2, "disagree": 0}, "on_each_pair's_order": {"agree": 0, "disagree": 0, "too_close_to_tell": 1}, "mean_difference": 0.035, "mean_absolute_difference_as_percent_of_the_mean_size": 2.9, "mean_absolute_difference_in_changes_between_members_as_percent_of_their_mean_size": null}}}]}